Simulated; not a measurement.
{"formula": "AgGe2AsS6", "space_group": "C2/c", "property": "effective masses", "method": {"name": "r²SCAN without spin–orbit coupling or phonons, as the bare bands' conductivity masses, averaged over each edge's carriers at 300 K", "program": "The DFT code and BoltzTraP2 26.3.1", "known_error": "In our tests against HSE06 with spin–orbit coupling, r²SCAN's mean masses were 8% off for the electrons of 12 semiconductors and 13% off for the holes of nine, which were mostly too light."}, "notes": ["A carrier's mass is the harmonic mean over directions.", "The distance to the next band is the least at one k-point, among the states within 0.1 eV of the edge.", "Coordinates of k are in the reciprocal axes of the conventional cell.", "The remaining notes are on the crystal's structure and ground state.", "r²SCAN puts Cu's and Ag's filled d levels too high, so such a compound's gap is typically 0.6 to 1.1 eV too narrow, and can close."], "values": {"electron_mass_mₑ": 1.2, "electron_masses_by_direction_mₑ": {"at 10° from the normal to the ab plane": 0.84, "along b": 1.5, "at 10° from a": 1.7}, "electron_density_of_states_mass_mₑ": 1.3, "effective_density_of_conduction_states_at_300_K_per_cm3": 3.5e+19, "conduction_bottom_at": "Γ", "distance_to_the_next_conduction_band_eV": 0.13, "hole_mass_mₑ": 0.94, "hole_masses_by_direction_mₑ": {"at 20° from c": 0.64, "at 20° from the normal to the bc plane": 0.82, "along b": 2.5}, "hole_density_of_states_mass_mₑ": 1.6, "effective_density_of_valence_states_at_300_K_per_cm3": 4.8e+19, "valence_top_at": "zone-boundary point k = (1, 0, 0)", "distance_to_the_next_valence_band_eV": 0.3}, "structure": {"cell": {"a": 12.806, "b": 10.756, "c": 6.914, "beta": 109.82}, "sites": [["Ag", "4e", 0, 0.2194, 0.25], ["Ge", "8f", 0.2202, 0.4074, 0.1926], ["As", "4e", 0, 0.7635, 0.25], ["S", "8f", 0.098, 0.0955, 0.6267], ["S", "8f", 0.1441, 0.4513, 0.4417], ["S", "8f", 0.1514, 0.2178, 0.111]], "relaxed_in": "r²SCAN", "starting_structure": "a calculated one from the Alexandria database"}, "ground_state": {"method": "r²SCAN", "program": "dft", "energy_above_hull_meV_per_atom": 88, "magnetic_order": "none"}, "run_times": {"this_property": ["r²SCAN single point with band energies, 6 runs (20 atoms, 30 k-points): from 10 s (bands at 39 k-points) to 55 s (bands at 320 k-points) on 16 vCPUs (AMD EPYC), summing to 3.4 min.", "BoltzTraP2, band interpolation and Boltzmann transport (20 atoms, 6 bands, 594 irreducible k-points): 24 s on 4 vCPUs (AMD EPYC).", "Together these used 57 vCPU-minutes."]}}